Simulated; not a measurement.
{"formula": "Ir2Ga13", "space_group": "P-1", "property": "plasma frequency and Fermi velocity", "method": {"name": "r²SCAN", "program": "The DFT code and BoltzTraP2 26.3.1", "known_error": "In our tests on 28 metals, its plasma frequencies missed the measured ones by 13% in the median and were mostly too high, most of all in the magnets Fe and FeSn, at 1.7 and 2.6 times the measured."}, "notes": ["BoltzTraP2 interpolated the bands from 3316 irreducible k-points. The sums over the Fermi surface are at 300 K, without spin–orbit coupling. The plasma frequency is Drude's, unscreened. All electrons are taken to have one mean free path λ, which isn't calculated. Correlations that make electrons heavier are left out."], "caution": "The crystal's structure or ground state is in some doubt; see the notes after the results.", "structure": {"cell": {"a": 5.301, "b": 6.611, "c": 7.811, "alpha": 75.69, "beta": 82.16, "gamma": 89.42}, "sites": [["Ir", "2i", 0.2029, 0.0867, 0.6869], ["Ga", "1a", 0, 0, 0], ["Ga", "2i", 0.0385, 0.2059, 0.3877], ["Ga", "2i", 0.2597, 0.7714, 0.271], ["Ga", "2i", 0.2311, 0.4654, 0.0944], ["Ga", "2i", 0.249, 0.437, 0.7517], ["Ga", "2i", 0.4597, 0.7816, 0.5775], ["Ga", "2i", 0.4578, 0.849, 0.9108]], "relaxed_in": "r²SCAN", "starting_structure": "a calculated one from the Alexandria database"}, "values": {"plasma_frequency_eV": 3.65, "rms_fermi_velocity_1e5_m_per_s": 6.3, "resistivity_times_mean_free_path_1e-16_ohm_m2": 26.2, "lowest_plasma_frequency_eV": 2.41, "highest_plasma_frequency_eV": 4.8, "resistivity_times_mean_free_path_along_best_axis_1e-16_ohm_m2": 16.8, "resistivity_times_mean_free_path_along_worst_axis_1e-16_ohm_m2": 47.6}, "ground_state": {"method": "r²SCAN", "program": "dft", "energy_above_hull_meV_per_atom": 92, "magnetic_order": "none"}, "notes_on_the_results": {"notes": ["The plasma frequency is 4.80 eV at 7° from a, 3.33 at 12° from the normal to the ab plane and 2.41 at 10° from b, with a root mean square of 3.65. On their own k-mesh, these sums have 0.22 states per eV and atom at the Fermi level.", "The resistivity times λ is 16.8 × 10⁻¹⁶ Ω m² at 10° from a, 29.4 at 19° from the normal to the ab plane and 47.6 at 16° from b, with a harmonic mean of 26.2.", "The remaining notes are on the crystal's structure and ground state.", "Started from a learned potential's guess instead, DFT relaxes the crystal into another form, with space group P-1 and 17.79 Å³ per atom, which is 15 meV per atom lower, and which the energy above the hull doesn't count."]}, "run_times": {"this_property": ["r²SCAN single point with band energies, 8 runs (15 atoms, 180 k-points): from 26 s (bands at 158 k-points) to 2.2 min (bands at 1,156 k-points) on 16 vCPUs (Intel Xeon), summing to 9.4 min.", "BoltzTraP2, band interpolation and Boltzmann transport, 3 runs (15 atoms): from 3 s (5 bands, 158 irreducible k-points) to 8 s (5 bands, 1,156 irreducible k-points) on 4 vCPUs (Intel Xeon), summing to 15 s.", "BoltzTraP2, band interpolation and Boltzmann transport (15 atoms, 6 bands, 3,316 irreducible k-points): 27 s on 32 vCPUs (AMD EPYC).", "Together these used 2.8 vCPU-hours."]}}